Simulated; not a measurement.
{"formula": "Y3Ga5O12", "space_group": "Ia-3d", "property": "sound speeds, the Debye temperature, and rough estimates of the thermal conductivity", "method": {"name": "Christoffel's equation for sound, starting from the crystal as relaxed in BLYP", "program": "dft", "run_in": "BLYP", "by_quantity": ["Debye temperature, longitudinal speed of sound, transverse speed of sound: BLYP, from the elastic constants"], "in_general": "The elastic constants, from strained cells in the ground state's own method, give the speeds and the Debye temperature. Cahill's model gives the conductivity of a glass, and Slack's formula a rough one for the crystal, with no scattering calculated and the anharmonicity guessed from Poisson's ratio. In our test on 51 measured crystals, with r²SCAN's elastic constants, Slack's was typically off by a factor of 2.6, either way. The ground state's own program gives the stresses. Our own scripts fit the elastic constants to them, and apply the published formulas."}, "values": {"longitudinal_sound_speed_of_a_polycrystal_in_km/s": 6.75, "shear_sound_speed_of_a_polycrystal_in_km/s": 3.79, "Debye_mean_of_the_sound_speeds_in_km/s": 4.22, "highest_sound_speed_in_any_direction_in_km/s": 6.85, "lowest_sound_speed_in_any_direction_in_km/s": 3.6, "acoustic_impedance_of_a_polycrystal_in_MRayl": 36.8, "Debye_temperature_from_the_elastic_constants_in_K": 544, "least_lattice_thermal_conductivity_at_300_K_by_Cahill's_model_in_W/(m_K)": 1.22, "lattice_thermal_conductivity_at_300_K_by_Slack's_formula_in_W/(m_K)": 3.3}, "structure": {"cell": {"a": 12.531}, "sites": [["Y", "24c", 0.125, 0, 0.25], ["Ga", "16a", 0, 0, 0], ["Ga", "24d", 0.375, 0, 0.25], ["O", "96h", 0.0266, 0.0549, 0.6508]], "relaxed_in": "BLYP", "starting_structure": "a measured one from the Crystallography Open Database"}, "notes_on_the_results": {"notes": ["Sound, from the elastic constants by the DFT code's BLYP: in a polycrystal 6.75 km/s lengthwise and 3.79 in shear, from a bulk modulus of 144 GPa, a shear modulus of 78.3 GPa and a density of 5.45 g/cm³. Its acoustic impedance is 36.8 MRayl.", "The three waves' speeds in km/s are 6.61, 3.92 and 3.92 along a. Over all directions they range from 3.60 to 6.85.", "Debye temperature: 544 K, from a mean speed of 4.22 km/s, which is over the single crystal's directions and weights the slowest waves most.", "Cahill's model gives 1.22 W/(m K) at 300 K for the conductivity that its lattice would have as a glass, which is roughly the least that it could have.", "Slack's formula gives 3.3 W/(m K) at 300 K, for 80 atoms in the primitive cell and a Grüneisen parameter of 1.60, which is only guessed from Poisson's ratio, 0.27. No scattering of phonons was calculated."]}, "run_times": {"this_calculation": ["BLYP relaxation in a fixed cell for the elastic constants, 2 runs (80 atoms, 3×3×3 k-mesh, 6 steps): 1.8 to 3.5 min each on 16 vCPUs (AMD EPYC)."]}}